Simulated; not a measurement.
{"formula": "Sr2Ca2As2O", "space_group": "I4/mmm", "property": "Seebeck coefficient against doping and temperature", "of": {"carriers": "holes"}, "method": {"name": "Boltzmann equation at a constant relaxation time, on HSE06's bands with spin–orbit coupling, as our own script fitted them to its levels and r²SCAN's", "program": "The DFT code and BoltzTraP2 26.3.1", "known_error": "In our only tests with gaps over 1 eV in r²SCAN, on three oxides and TiCoSb, whose gaps reach 2.2 eV, it fell short of all 14 measured coefficients, typically by a third. Our checks add no k-points between the lines that a note describes, so a value can occasionally be off by several times what they show, above all where many bands cross near an edge, as in a supercell."}, "notes": ["Each mass is that of one parabolic band with as many holes and the same conductivity or Seebeck coefficient.", "While one sign of carrier conducts, the coefficient depends on how the relaxation time changes with energy, and not on its length. The second set of values has scattering in proportion to the density of states, which in doped crystals missed measurements by more, nearly always falling short, and sometimes had the wrong sign.", "The highest power factor is sought among the dopings of 10¹⁷ to 10²¹ per cm³ that give the coefficient the carriers' own sign, and leave the Fermi level within 0.5 eV of the gap.", "Doping only moves the Fermi level in the static crystal's bands, which is crude at 10²¹ per cm³. Phonon drag and polarons are left out, and whether the crystal can be so doped or so heated isn't calculated.", "The remaining notes are on the crystal's structure and ground state.", "The gap in r²SCAN+rVV10 is typically 20 to 30% too narrow, by our tests."], "caution": "Some of these results are doubtful; see the notes after them.", "values": {"net_doping_per_cm3": [1e+18, 1e+19, 1e+20, 1e+21], "seebeck_coefficient_microvolt_per_K": {"300 K": [490, 294, 119, 39], "600 K": [585, 388, 201, 73], "900 K": [648, 450, 259, 106]}, "seebeck_coefficient_with_scattering_by_density_of_states_microvolt_per_K": {"300 K": [450, 253, 75, 13], "600 K": [529, 332, 143, 22], "900 K": [582, 384, 191, 39]}, "seebeck_coefficient_by_axis_microvolt_per_K": {"a": {"300 K": [488, 291, 115, 39], "600 K": [581, 384, 198, 72], "900 K": [645, 447, 256, 106]}, "c": {"300 K": [639, 437, 208, 41], "600 K": [664, 464, 258, 78], "900 K": [691, 492, 292, 102]}}, "conductivity_over_relaxation_time_1e18_per_ohm_m_s": {"300 K": [0.056, 0.55, 4.7, 29], "600 K": [0.043, 0.43, 4.0, 27], "900 K": [0.036, 0.35, 3.4, 25]}, "conductivity_over_relaxation_time_by_axis_1e18_per_ohm_m_s": {"a": {"300 K": [0.082, 0.81, 6.8, 39], "600 K": [0.062, 0.61, 5.6, 37], "900 K": [0.05, 0.5, 4.7, 34]}, "c": {"300 K": [0.0032, 0.035, 0.59, 7.4], "600 K": [0.0062, 0.063, 0.71, 7.1], "900 K": [0.0068, 0.068, 0.7, 6.4]}}, "undoped_seebeck_coefficient_microvolt_per_K": {"900 K": -386}, "undoped_seebeck_coefficient_with_scattering_by_density_of_states_microvolt_per_K": {"900 K": -855}, "undoped_seebeck_coefficient_by_axis_microvolt_per_K": {"a": {"900 K": -372}, "c": {"900 K": -535}}, "undoped_conductivity_over_relaxation_time_1e18_per_ohm_m_s": {"900 K": 0.00019}, "undoped_conductivity_over_relaxation_time_by_axis_1e18_per_ohm_m_s": {"a": {"900 K": 0.00027}, "c": {"900 K": 4.9e-05}}, "undoped_carriers_of_each_sign_per_cm3": {"900 K": 1600000000000000.0}, "fermi_level_below_the_valence_band_top_eV": {"300 K": [-0.09, -0.03, 0.06, 0.26], "600 K": [-0.24, -0.11, 0.02, 0.25], "900 K": [-0.41, -0.23, -0.04, 0.22]}, "conductivity_mass_in_electron_masses": {"300 K": [0.5, 0.51, 0.6, 0.98], "600 K": [0.65, 0.66, 0.71, 1.0], "900 K": [0.79, 0.8, 0.84, 1.1]}, "seebeck_mass_in_electron_masses": {"300 K": [0.98, 0.97, 0.96, 1.3], "600 K": [1.0, 1.0, 1.0, 1.3], "900 K": [1.1, 1.1, 1.1, 1.3]}, "highest_power_factor_over_relaxation_time_1e10_W_per_m_K2_s": {"300 K": 7.0, "600 K": 17, "900 K": 30}, "doping_at_that_power_factor_per_cm3": {"300 K": 5e+19, "600 K": 2e+20, "900 K": 5e+20}, "seebeck_coefficient_at_that_power_factor_microvolt_per_K": {"300 K": 160, "600 K": 142, "900 K": 147}, "gap_of_these_bands_eV": 1.67}, "structure": {"cell": {"a": 4.6, "c": 16.058}, "sites": [["Sr", "4e", 0, 0, 0.1702], ["Ca", "4c", 0, 0.5, 0], ["As", "4e", 0, 0, 0.3682], ["O", "2a", 0, 0, 0]], "relaxed_in": "r²SCAN+rVV10", "starting_structure": "a calculated one, made by putting other elements into a structure from the Materials Project or the Crystallography Open Database and relaxing it with the learned potential PET-OMat"}, "ground_state": {"method": "r²SCAN+rVV10", "program": "dft", "energy_above_hull_meV_per_atom": 0, "magnetic_order": "none"}, "notes_on_the_results": {"notes": ["The bands are r²SCAN's, corrected by a fit to HSE06's own levels at 49 k-points. Near the edges the fit misses a point that is left out of it by about 3 meV, on average.", "The bands have a gap of 1.67 eV, against a gap of 1.38 eV in r²SCAN with spin–orbit coupling.", "Within 0.3 eV of their top, the valence bands have maxima at Γ (one valley) and at Γ (one valley, 0.05 eV lower).", "The sums count the calculated bands' states within 1.2 eV of the band edges, with BoltzTraP2's limit on the Fermi function's argument (fd._FD_XMAX) set to 60. For the second set, our script finds the mean squared velocity at each energy in bins of 0.005 meV, on up to eight randomly shifted k-meshes.", "BoltzTraP2 interpolated the bands from 200 k-points that symmetry leaves distinct, and misses further points near the edges by about 1 meV. The crystal's lattice planes lie up to 8.0 Å apart, so each k-point near a band edge was put on a line of 12 across the zone, at right angles to those planes. As a check, the sums were repeated with lines of half as many, and with a Fourier series that is smoother from one line to the next, each time with other random shifts. That changes the given tables of Seebeck coefficients and conductivities by 1% or less, with a coefficient's size taken as at least 86 μV/K and at most 500.", "The undoped values hang on the gap, and the coefficient above all on the assumption that electrons and holes have the same relaxation time. At 900 K they hold only for a perfect crystal, since a real one's defects can outnumber so few carriers. At 300 and 600 K so few carriers cross the gap that they aren't given.", "The values without an axis are for grains of all orientations side by side. It can conduct under 5% as well along c as it does at best, so the coefficient there is of little use."]}, "run_times": {"this_property": ["r²SCAN single point, 2 runs (7 atoms): 7 s (75 k-points) and 9 s (243 k-points) on 4 vCPUs (AMD EPYC).", "r²SCAN single point with band energies, 6 runs (7 atoms, 75 k-points): from 5 s (bands at 6 k-points) to 16 s (bands at 55 k-points) on 4 vCPUs (AMD EPYC), summing to 50 s.", "r²SCAN+SOC single point with band energies, 3 runs (7 atoms, 75 k-points): from 11 s (bands at 33 k-points) to 13 s (bands at 43 k-points) on 16 vCPUs (AMD EPYC), summing to 36 s.", "r²SCAN+SOC single point with band energies, 2 runs (7 atoms, 75 k-points): 19 s (bands at 8 k-points) and 25 s (bands at 7 k-points) on 4 vCPUs (Intel Xeon).", "Gaussian-process model of a hybrid's correction to the bands, 3 runs: 1 to 2 s each on 4 vCPUs (Intel Xeon), summing to 4 s.", "HSE06+SOC single point with band energies, 2 runs (7 atoms, 32 k-points, light settings): 54 s (bands at 18 k-points) and 65 s (bands at 23 k-points) on 16 vCPUs (AMD EPYC).", "r²SCAN+SOC single point with band energies (7 atoms, 75 k-points, bands at 113 k-points): 23 s on 16 vCPUs (Intel Xeon).", "BoltzTraP2, band interpolation and Boltzmann transport, 3 runs (7 atoms, 8 bands): from 15 s (200 irreducible k-points) to 16 s (140 irreducible k-points) on 4 vCPUs (AMD EPYC), summing to 47 s.", "BoltzTraP2, band interpolation and search for valleys (7 atoms, 8 bands, 93 irreducible k-points): 4 s on 4 vCPUs (AMD EPYC).", "Together these used 58 vCPU-minutes."]}}